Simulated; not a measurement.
{"molecule": "TeCl(SMe)", "what": "The cross section and rate for the ionisation of chloro(methanethiolato)tellurium by electrons, with its polarisability, in the gas", "formula": "CH3ClSTe", "ligands": {"SMe": "methanethiolato"}, "about": "Each species is calculated as one molecule in vacuum, in its lowest form found. Molecules are chosen to fill series, and some have never been made.", "series": ["The ions of MCl(SMe), in the gas", "The ions of Te(SMe)X, in the gas", "The ions of TeClX, in the gas", "The ions of TeCl₂₋ₙ(SMe)ₙ, in the gas"], "method": {"structure": "The lowest form found of the neutral, a singlet, from starts that the learned potential OrbMol-v2 proposed. It was relaxed in ωB97X-D3(BJ), in PySCF.", "cross_section": "The binary-encounter-Bethe (BEB) model of Kim and Rudd (Phys. Rev. A 50, 3954), a formula with no fitted constant, on the binding and kinetic energies of Hartree–Fock orbitals from PySCF 2.15.1. Those are in def2-TZVP. The level with the largest share (93%) of the orbital that ωB97X-D3(BJ)'s ion lacks is moved to ωB97M-V's vertical ionisation energy, as is any that lies above that, and the others keep Hartree–Fock's energies, which are often too deep. The rates depend strongly on those levels, so they're rougher than the peak. It's the total over all the ions that a collision gives, but leaves out excitation followed by autoionisation. Orbitals of like energies are listed together. Atoms beyond Ne have that basis uncontracted, and SBKJC core potentials, after Huo and Kim (Chem. Phys. Lett. 319, 576). Ionisation from those cores is left out.", "on_G₀W₀'s_levels": "The same sum, on ωB97X-D3(BJ)'s orbitals in that basis, with their binding energies from PySCF's G₀W₀ (density-fitted, by analytic continuation), and with no level moved. Each estimates a band of the photoelectron spectrum, without spin–orbit coupling, though beyond about 20 eV a real band often breaks up into satellites. Levels that DFT puts deeper than 40 eV only keep DFT's energies, and are marked so. A level's make-up is Löwdin's, in the free atoms' orbitals.", "dipole_and_polarisability": "ωB97M-V without its VV10 term, in PySCF, with all electrons in x2c-TZVPPall and diffuse functions. The polarisability is the electronic part alone, from the dipole in small static fields."}, "checks_against_measurements": ["On 13 measured peak cross sections of main-group molecules (etchants, CO2 and halides of Si, Ga, Ge and Sn), BEB on Hartree–Fock's levels is off by a mean of 1.54 Å² (20.6%), and it misses the limits that were set beforehand (20% in values, 50% in their differences, and 85% of those with the right sign). Its mean signed error is -9.8%, and its largest is 3.71 Å². Its differences between related molecules are 38% off, and 10 of the 11 that are clearly not zero have the right sign. On those 13, BEB on G₀W₀'s levels is off by 22.7%, and misses the limits too. On 7 more (alcohols, oxides of nitrogen and C2H2), which are too few to judge, the two are off by 12.5% and 20.6%, or 16.1% and 19.5% with a rough value for SiMe4.", "The rates, and the cross sections away from the peak, aren't checked.", "On 240 measured photoelectron bands up to 20 eV, of 50 small closed-shell molecules with no metal (matched in order), G₀W₀ is off by a mean of 0.24 eV (1.6%) and at most 1.0 eV, which passes the limit of 3% that was set beforehand. On 58 measured first bands of closed shells, many with heavy atoms, G₀W₀ is off by a mean of 0.15 eV (1.3%) and at most 0.5 eV, which passes the limit of 3% that was set beforehand. Radicals' aren't checked.", "On 16 measured polarisabilities (of hydrides, halides, three metallocenes and OsO4), ωB97M-V is off by a mean of 0.31 Å³ (3.6%), which passes the limit of 6% that was set beforehand, as do its trends. It had no case like this one, so this counts as unchecked."], "vertical_ionisation_energy_eV": {"ωB97M-V": 8.57, "PBE0-D3(BJ)": 8.46, "r²SCAN-D4": 8.36, "B2GP-PLYP-D3(BJ)": 8.5, "CCSD(T)": 8.56}, "Hartree–Fock_orbitals_[binding_eV,kinetic_eV,electrons]": [[8.7, 15.6, 2, "moved to the ionisation energy"], [10.3, 20.8, 2], [11.2, 20.2, 2], [12.9, 21.5, 4], [13.5, 19.8, 2], [14.5, 22.5, 2], [16.5, 24.7, 4], [20.7, 15.2, 2], [24.4, 22.2, 2], [28.7, 21.3, 2], [29.6, 13.5, 2], [306.6, 435.9, 2]], "BEB_cross_section_Å²": {"10 eV": 0.409, "12 eV": 1.33, "15 eV": 3.31, "20 eV": 6.79, "30 eV": 11.2, "50 eV": 14.2, "70 eV": 14.5, "100 eV": 13.6, "200 eV": 10.2, "500 eV": 5.71, "1000 eV": 3.39}, "its_peak": {"eV": 62, "Å²": 14.5}, "BEB_rate_coefficient_for_Maxwellian_electrons_m³_per_s": {"kT = 2 eV": {"value": 6.8e-16, "with_the_methods'_highest_and_lowest_ionisation_energies": [6.8e-16, 7.5e-16]}, "kT = 3 eV": {"value": 4.6e-15, "with_the_methods'_highest_and_lowest_ionisation_energies": [4.6e-15, 4.9e-15]}, "kT = 5 eV": {"value": 2.6e-14, "with_the_methods'_highest_and_lowest_ionisation_energies": [2.6e-14, 2.7e-14]}, "kT = 10 eV": {"value": 1.2e-13, "with_the_methods'_highest_and_lowest_ionisation_energies": [1.2e-13, 1.2e-13]}}, "on_G₀W₀'s_levels": {"G₀W₀_levels_[binding_eV,kinetic_eV,electrons,make-up]": [[8.5, 16.6, 2, "78% Te 5p"], [9.8, 21.3, 2, "79% S 3p"], [10.8, 21.4, 2, "40% Cl 3p, 32% S 3p"], [11.9, 21.8, 2, "78% Cl 3p"], [12.2, 20.5, 2, "57% Cl 3p"], [12.8, 20.0, 2, "41% Cl 3p, 25% Te 5p"], [13.7, 22.9, 2, "31% S 3p, 25% C 2p"], [15.4, 24.6, 4, "54% C 2p, 30% H 1s"], [18.7, 16.8, 2, "39% Te 5s, 21% S 3s"], [21.6, 23.0, 2, "23% Te 5s, 22% C 2s"], [24.6, 20.3, 2, "29% S 3s, 24% Cl 3s"], [25.1, 13.3, 2, "57% Cl 3s"], [280.6, 435.5, 2, "99% C 1s", "DFT's"]], "BEB_cross_section_Å²": {"10 eV": 0.482, "12 eV": 1.56, "15 eV": 4.0, "20 eV": 7.89, "30 eV": 12.8, "50 eV": 15.9, "70 eV": 16.0, "100 eV": 14.9, "200 eV": 11.1, "500 eV": 6.19, "1000 eV": 3.67}, "its_peak": {"eV": 60, "Å²": 16.1}, "BEB_rate_coefficient_for_Maxwellian_electrons_m³_per_s": {"kT = 2 eV": 8.2e-16, "kT = 3 eV": 5.5e-15, "kT = 5 eV": 3e-14, "kT = 10 eV": 1.3e-13}, "agreement": "Its first level, at 8.47 eV, is 1% below ωB97M-V's vertical ionisation energy without its spin–orbit shift. Its peak is 11% above that on Hartree–Fock's levels, and its rate at kT = 3 eV is 19% above theirs."}, "in_ωB97M-V": {"dipole_moment_D": 2.39, "mean_polarisability_Å³": 13.5}, "atoms_in_ωB97X-D3(BJ)_Å": "Te 0.000 0.000 0.000; Cl -1.676 -0.977 1.308; C -0.609 -1.915 -2.542; S -0.967 -0.197 -2.093; H -1.104 -2.593 -1.848; H 0.464 -2.098 -2.550; H -1.013 -2.068 -3.545", "run_times": ["ωB97X-D3(BJ) relaxations of a neutral species, with its vibrations, and its single points in four functionals and with spin–orbit coupling, and its ions at that structure, its Hartree–Fock orbitals and its dipole in small fields, in PySCF (7 atoms): 471 s on 4 vCPUs (AMD EPYC).", "ωB97X-D3(BJ) single points of a neutral and its cation, with the neutral's Hartree–Fock orbitals and G0W0 levels, in PySCF (7 atoms): 41 s on 4 vCPUs (Intel Xeon)."]}